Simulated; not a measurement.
{"formula": "CsRbGeI4", "space_group": "I4mm", "property": "orbital make-up of the electronic states", "method": {"name": "r²SCAN+rVV10, with Löwdin's projections of the states", "program": "our DFT code", "known_error": "In our tests on 61 crystals, our DFT code and VASP agreed within 0.05 eV on a centre and 1 point on a share nine times in ten, but another choice of orbitals often changes a share by 10 to 60% of itself, and typically moves a centre by 0.1 eV, or by 0.3 for an early metal's d and 0.7 for a metal's p."}, "notes": ["Our DFT code projects the states on free atoms' orbitals, made orthogonal by Löwdin's method, and our own script averages over energy, so counts and shares are approximate.", "A shell's centre is the mean energy of the middle 80% of its filled states, over all its element's atoms, and its marks are the means around their 10% and 90% points. Its count includes its share of the bonds, so a formally empty shell has one too.", "Energies are from the valence-band top, and states are counted down to −17 eV. A shell may have gaps between its marks, so its centre is a mean and needn't be a level. Weight in a distant band can pull a mark far out, and the centre too.", "The shares of the highest filled and the lowest empty state are means over any states that are degenerate with them. Those within 0.3 eV can differ, since a flatter band nearby can outweigh that state.", "The rest of the states lies in shells that aren't named, such as most elements' outer s, or in no orbital, as between the atoms. Most metals' empty p shells aren't projected on, so their neighbours' counts and shares take in part of that weight.", "The empty d shell of Cs isn't projected on, so the other atoms' shares take in part of that weight.", "These states are calculated without spin–orbit coupling, which would split Cs 5p, I 5p and Rb 4p.", "The remaining notes are on the crystal's structure and ground state.", "With spin–orbit coupling a gap in r²SCAN+rVV10 is usually too narrow, so it needn't be nearer the real one than the gap without."], "caution": "The crystal's structure or ground state is in some doubt; see the notes after the results.", "structure": {"cell": {"a": 5.806, "c": 18.636}, "sites": [["Cs", "2a", 0, 0, 0], ["Rb", "2a", 0, 0, 0.2791], ["Ge", "2a", 0, 0, 0.6415], ["I", "2a", 0, 0, 0.4759], ["I", "2a", 0, 0, 0.8003], ["I", "4b", 0, 0.5, 0.1426]], "relaxed_in": "r²SCAN+rVV10", "starting_structure": "a calculated one from the Alexandria database"}, "values": {"filled_shells": {"Cs 5p": {"electrons_per_atom": 6.0, "centre_eV": -8.36, "lower_mark_eV": -8.4, "upper_mark_eV": -8.3}, "Rb 4p": {"electrons_per_atom": 6.0, "centre_eV": -11.19, "lower_mark_eV": -11.2, "upper_mark_eV": -11.2}, "Ge 4s": {"electrons_per_atom": 1.9, "centre_eV": -7.14, "lower_mark_eV": -11.0, "upper_mark_eV": -1.0}, "Ge 4p": {"electrons_per_atom": 1.9, "centre_eV": null, "lower_mark_eV": null, "upper_mark_eV": -2.1}, "I 5p": {"electrons_per_atom": 5.4, "centre_eV": -2.17, "lower_mark_eV": -4.0, "upper_mark_eV": -1.3}}, "shares_within_0.3_eV_of_the_valence_band_top_percent": {"I 5p": 61, "Ge 4s": 30, "Ge 4p": 6, "the rest": 3}, "shares_within_0.3_eV_of_the_conduction_band_bottom_percent": {"Ge 4p": 77, "I 5p": 7, "the rest": 16}, "shares_of_the_highest_filled_state_percent": {"I 5p": 65, "Ge 4s": 33, "the rest": 2}, "shares_of_the_lowest_empty_state_percent": {"Ge 4p": 80, "I 5p": 4, "the rest": 17}}, "ground_state": {"method": "r²SCAN+rVV10", "program": "our DFT code", "energy_above_hull_meV_per_atom": 26, "magnetic_order": "none"}, "notes_on_the_results": {"notes": ["Part of Ge 4p lies far down, among the s bands, which pull its lower mark down to −12.5 eV, and can pull its centre too, which comes out at −4.62 eV, so neither is given as a value.", "The highest energy at which Cs 5p holds most of the states is −8.22 eV, with no empty range between that and the next filled states. The highest energy at which Rb 4p holds most of the states is −11.12 eV, and the next band begins 2.05 eV above that.", "The remaining notes are on the crystal's structure and ground state.", "At its size, the gap in r²SCAN+rVV10 is typically 20 to 40% too narrow, by our tests, and can be under half the real one."]}, "run_times": {"this_property": ["Our DFT code, r²SCAN+rVV10 single point with density of states (7 atoms, 5×5×5 k-mesh, 10×10×10 k-mesh for the density of states): 16 s on 16 vCPUs (AMD EPYC)."]}}